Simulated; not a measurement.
{"formula": "Ba2Ag(PO4)2", "space_group": "C2/m", "property": "orbital make-up of the electronic states", "method": {"name": "r²SCAN, with Löwdin's projections of the states", "program": "our DFT code", "known_error": "In our tests on 61 crystals, our DFT code and VASP agreed within 0.05 eV on a centre and 1 point on a share nine times in ten, but another choice of orbitals often changes a share by 10 to 60% of itself, and typically moves a centre by 0.1 eV, or by 0.3 for an early metal's d and 0.7 for a metal's p."}, "notes": ["Our DFT code projects the states on free atoms' orbitals, made orthogonal by Löwdin's method, and our own script averages over energy, so counts and shares are approximate.", "A shell's centre is the mean energy of the middle 80% of its filled states, over all its element's atoms, and its marks are the means around their 10% and 90% points. Its count includes its share of the bonds, so a formally empty shell has one too.", "What a shell has below the lowest energy that is counted, as in the 2s bands of N, O and F, is left out, so its count can be short.", "Energies are from the valence-band top, and states are counted down to −12 eV, or −17 for Ba 5p. A shell may have gaps between its marks, so its centre is a mean and needn't be a level. Weight in a distant band can pull a mark far out, and the centre too.", "The shares of the highest filled and the lowest empty state are means over any states that are degenerate with them. Those within 0.3 eV can differ, since a flatter band nearby can outweigh that state.", "The rest of the states lies in shells that aren't named, such as most elements' outer s, or in no orbital, as between the atoms. Most metals' empty p shells aren't projected on, so their neighbours' counts and shares take in part of that weight.", "The empty d shell of Ba is projected on for the shares, and not for the counts.", "The d shell of Ba is wide enough to take in part of the neighbours' states, so its weight in the filled states can be too high.", "These states are calculated without spin–orbit coupling, which would split Ba 5p.", "The remaining notes are on the crystal's structure and ground state.", "r²SCAN can choose the wrong magnetic order, or give one to a crystal that really has none."], "caution": "The crystal's structure or ground state is in some doubt; see the notes after the results.", "values": {"filled_shells": {"Ag 4d": {"electrons_per_atom": 9.4, "centre_eV": -3.25, "lower_mark_eV": -5.4, "upper_mark_eV": -1.6}, "Ba 5p": {"electrons_per_atom": 5.9, "centre_eV": -10.78, "lower_mark_eV": -10.9, "upper_mark_eV": -9.6}, "P 3p": {"electrons_per_atom": 1.0, "centre_eV": -5.29, "lower_mark_eV": -6.4, "upper_mark_eV": -3.1}, "O 2p": {"electrons_per_atom": 5.1, "centre_eV": -3.14, "lower_mark_eV": -6.5, "upper_mark_eV": -1.1}}, "shares_within_0.3_eV_of_the_valence_band_top_percent": {"O 2p": 61, "Ag 4d": 33, "Ba 5d": 1, "P 3p": 1, "the rest": 4}, "shares_within_0.3_eV_of_the_conduction_band_bottom_percent": {"O 2p": 48, "Ag 4d": 45, "Ba 5d": 1, "P 3p": 1, "the rest": 5}, "shares_of_the_highest_filled_state_percent": {"O 2p": 63, "Ag 4d": 32, "Ba 5d": 1, "P 3p": 1, "the rest": 4}, "shares_of_the_lowest_empty_state_percent": {"Ag 4d": 47, "O 2p": 45, "Ba 5d": 1, "P 3p": 1, "the rest": 6}}, "structure": {"cell": {"a": 12.289, "b": 5.302, "c": 6.878, "beta": 104.54}, "sites": [["Ag", "2a", 0, 0, 0], ["Ba", "4i", 0.3281, 0, 0.2878], ["P", "4i", 0.3589, 0, 0.7936], ["O", "4i", 0.242, 0, 0.6457], ["O", "4i", 0.4514, 0, 0.6829], ["O", "8j", 0.1348, 0.2649, 0.067]], "relaxed_in": "r²SCAN", "starting_structure": "a calculated one, made by putting other elements into a structure from the Materials Project or the Crystallography Open Database and relaxing it with the learned potential PET-OMat"}, "ground_state": {"method": "r²SCAN", "program": "our DFT code", "energy_above_hull_meV_per_atom": 0, "magnetic_order": "antiferromagnetic"}, "notes_on_the_results": {"notes": ["The highest energy at which Ba 5p holds most of the states is −10.56 eV, and the next band begins 2.10 eV above that.", "The remaining notes are on the crystal's structure and ground state.", "Without a U, the gap in r²SCAN of a compound with moments on an open d shell can be several times too narrow."]}, "run_times": {"this_property": ["Our DFT code, r²SCAN single point with density of states, 2 runs (26 atoms, 75 k-points, 486-point k-mesh for the density of states, spin-polarised): 3.2 to 3.3 min each on 16 vCPUs (AMD EPYC).", "Of these, the runs added for the analysis of the shells (methods run: r²SCAN) used 53 vCPU-minutes.", "Of these, the runs added for the analysis of the band edges (methods run: r²SCAN) used 51 vCPU-minutes.", "A calculation may also rest on runs that weren't added for it."]}}